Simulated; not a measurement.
{"formula": "BaYNiSe3", "space_group": "Cmcm", "property": "Bader charges", "method": {"name": "r²SCAN+rVV10, with Bader's analysis of the density", "program": "our DFT code", "known_error": "In our tests on over 100 crystals, our DFT code's and VASP's mean charges of an element differed by 0.01 e in the median, and by about 0.3 e at most, in perchlorates, where our DFT code's match a calculation with all the electrons."}, "notes": ["Sites are numbered by element in the order of the structure's list, and are given only where an element's atoms differ by 0.05 e or more.", "A Bader charge is not an oxidation state: in a salt it's usually smaller, and in an alloy it also counts how the atoms share the space.", "Our own script averages the atoms' charges, and gives any maximum of the density on a bond between two like atoms of a non-metal or metalloid to those atoms.", "Electrons between the atoms, as in an electride, count as an atom's unless the density has a maximum there.", "The remaining notes are on the crystal's structure and ground state.", "Without a U, r²SCAN+rVV10 can turn an insulating sulfide or selenide with moments into a metal, as r²SCAN did GaV₄S₈ in our tests, though most such metals had no gap in HSE06 either.", "r²SCAN+rVV10 can give a metal moments that are too large, or that the real one lacks, and can choose the wrong order."], "caution": "The crystal's structure or ground state is in some doubt; see the notes after the results.", "structure": {"cell": {"a": 4.133, "b": 13.879, "c": 10.553}, "sites": [["Ba", "4c", 0, 0.2547, 0.25], ["Y", "4a", 0, 0, 0], ["Ni", "4c", 0, 0.5296, 0.25], ["Se", "4c", 0, 0.9333, 0.25], ["Se", "8f", 0, 0.3656, 0.5647]], "relaxed_in": "r²SCAN+rVV10", "starting_structure": "a calculated one from the Alexandria database"}, "values": {"mean_charges_e": {"Ba": 1.44, "Y": 1.92, "Ni": 0.31, "Se": -1.22}, "charges_of_unlike_sites_e": {"Se1": -1.19, "Se2": -1.24}, "mean_basin_volumes_Å3": {"Ba": 26.4, "Y": 14.7, "Ni": 14.5, "Se": 31.9}}, "ground_state": {"method": "r²SCAN+rVV10", "program": "our DFT code", "energy_above_hull_meV_per_atom": 50, "magnetic_order": "antiferromagnetic", "kind_of_order_is_decided_in_this_method": false}, "notes_on_the_results": {"notes": ["The remaining notes are on the crystal's structure and ground state.", "The magnetic order is undecided, since the lowest states are too close to rank with confidence.", "In its magnetic order, a distortion strains the crystal by up to 0.9% and shifts atoms by up to 0.07 Å, which is averaged out in the structure that is given."]}, "run_times": {"this_property": ["Our DFT code, r²SCAN+rVV10 single point with Bader charges (24 atoms, 160 k-points, spin-polarised): 3.0 min on 16 vCPUs (AMD EPYC)."]}}